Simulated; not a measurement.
{"formula": "Lu6Si4O17", "space_group": "P2/c", "property": "band gap under pressure", "method": {"name": "r²SCAN, from cells of slightly less and more volume with the shape and atoms relaxed, at 0 K", "program": "dft", "known_error": "In our tests of r²SCAN on nine mostly stiff crystals without moments, the gap's dE/d ln V was on average 1.0 eV from the measured one and its dE/dP 7 meV per GPa, though a soft crystal's error per GPa can be many times that."}, "notes": ["The remaining notes are on the crystal's structure and ground state.", "The gap in r²SCAN is typically 20 to 30% too narrow, by our tests."], "structure": {"cell": {"a": 10.612, "b": 6.734, "c": 10.361, "beta": 112.04}, "sites": [["Lu", "4g", 0.0745, 0.1557, 0.4277], ["Lu", "4g", 0.3264, 0.4013, 0.6989], ["Lu", "4g", 0.4531, 0.2526, 0.0339], ["Si", "4g", 0.1139, 0.3664, 0.8952], ["Si", "4g", 0.2773, 0.0793, 0.2356], ["O", "2e", 0, 0.5466, 0.25], ["O", "4g", 0.0565, 0.1696, 0.9455], ["O", "4g", 0.1335, 0.1427, 0.2477], ["O", "4g", 0.1432, 0.4524, 0.5066], ["O", "4g", 0.2531, 0.3296, 0.8692], ["O", "4g", 0.2565, 0.0983, 0.6227], ["O", "4g", 0.3478, 0.2709, 0.1909], ["O", "4g", 0.3902, 0.0186, 0.3875], ["O", "4g", 0.4813, 0.4162, 0.61]], "relaxed_in": "r²SCAN", "starting_structure": "a guess, made by putting other elements into another crystal's structure, and relaxing or resizing it with learned potentials"}, "values": {"gap_slope_with_pressure_meV_per_GPa": 27.5, "gap_slope_with_log_volume_eV": -3.58, "least_direct_gap_slope_with_log_volume_eV": -3.58, "hydrostatic_bulk_modulus_GPa": 130}, "ground_state": {"method": "r²SCAN", "program": "dft", "energy_above_hull_meV_per_atom": 2, "band_gap_eV": 5.02, "magnetic_order": "none"}, "notes_on_the_results": {"notes": ["With 2% less and more volume (steps of 0.02 in ln V), and the shape and atoms relaxed, the pressure changes by +2.66 and −2.55 GPa, which is a bulk modulus of 130 GPa. Each 1% of volume changes a by 0.19%, b by 0.29% and c by 0.46%, and the angles too.", "The r²SCAN gap changes by +72 meV when squeezed and by −72 meV when stretched, so dE/d ln V is −3.58 eV and dE/dP is 27.5 meV per GPa.", "The gap stays direct, so the least direct gap has nearly the same slope."]}, "run_times": {"this_property": ["r²SCAN relaxation in a fixed cell, 7 runs (54 atoms, 60 k-points): from 31 s (3 steps) to 89 s (6 steps) on 16 vCPUs (AMD EPYC), summing to 8.0 min.", "r²SCAN single point with band energies, 3 runs (54 atoms, 18 k-points, bands at 26 k-points): 23 to 27 s each on 16 vCPUs (AMD EPYC), summing to 73 s.", "Together these used 2.5 vCPU-hours."]}}